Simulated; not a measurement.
{"formula": "BN", "space_group": "P6_3/mmc", "property": "phonon-limited carrier mobility", "of": {"carriers": "holes"}, "method": {"name": "Iterated Boltzmann equation with all phonons and electron–phonon matrix elements in PBEsol at the structure given, dipoles and quadrupoles included, on bands that our own script fitted to HSE06's, without spin–orbit coupling", "program": "ABINIT 10.8.3, and our DFT code for HSE06's bands", "known_error": "It leaves out defects, dopants and two-phonon scattering, and in our tests on ten mobilities it gave 0.7 to 3.2 times the measured value, and typically 1.7 times. None of those ten was across layers, where GaSe's electrons got 5 to 6.5 times their measured mobility."}, "notes": ["The conductivity mass is the harmonic mean over three axes.", "Values without an axis are means over directions.", "The phonon that bends the layers is hard to interpolate, and our own script may have corrected it, which moved that phonon by 15 to 27% in two tests.", "The acoustic phonons' share is that of the resistivity's mean over directions, on the coarser mesh of wavevectors.", "The remaining notes are on the crystal's structure and ground state.", "The gap in r²SCAN+rVV10 is typically 20 to 30% too narrow, by our tests."], "caution": "Some of these results are doubtful; see the notes after them.", "values": {"drift_mobility_300K_cm2_per_V_s": 78, "drift_mobility_by_axis_300K_cm2_per_V_s": {"a": 110, "c": 20}, "weighted_mobility_300K_cm2_per_V_s": 1600, "diffusion_coefficient_300K_cm2_per_s": 2.0, "momentum_relaxation_time_300K_fs": 73, "acoustic_branches_share_of_resistance_to_nearest_5_percent": 35, "conductivity_mass_300K_in_electron_masses": 1.6, "conductivity_mass_by_axis_300K_in_electron_masses": {"a": 1.2, "c": 4.8}, "density_of_states_mass_of_all_valleys_300K_in_electron_masses": 7.4, "effective_density_of_states_300K_1e19_per_cm3": 51, "modelled_seebeck_coefficient_at_1e18_per_cm3_300K_microvolt_per_K": 700, "modelled_highest_power_factor_300K_microwatt_per_cm_K2": 160, "electronic_permittivity": 3.7, "static_permittivity": 5.1, "highest_phonon_energy_meV": 203}, "structure": {"cell": {"a": 2.501, "c": 6.525}, "sites": [["B", "2c", "1/3", "2/3", 0.25], ["N", "2d", "1/3", "2/3", 0.75]], "relaxed_in": "r²SCAN+rVV10", "starting_structure": "a measured one from the Crystallography Open Database"}, "measured": ["The measured static permittivity is 3.4, along c, at room temperature, by radio-frequency capacitance, on thin flakes (Pierret et al., arXiv:2201.05826, 2022).", "The measured electronic permittivity is 2.86, along c, by optical measurements (quoted by Pierret et al., arXiv:2201.05826, 2022).", "The measured electronic permittivity is 4.95, in the basal plane, by optical measurements (quoted by Pierret et al., arXiv:2201.05826, 2022).", "A static permittivity can change greatly with temperature where a phonon is soft."], "ground_state": {"method": "r²SCAN+rVV10", "program": "our DFT code", "energy_above_hull_meV_per_atom": 0, "magnetic_order": "none"}, "notes_on_the_results": {"notes": ["Of the holes, 89% lie in twelve valleys near k = (0.31, 0.29, 0) in the cell's reciprocal vectors and 11% in two valleys at H (60 meV further from the gap). HSE06 can misplace one valley against another by 0.1 eV, which could change the mobility severalfold. The valleys' places and number are PBEsol's.", "The permittivities are PBEsol's, with its gap widened by 1.40 eV, as much as HSE06 widens it between PBEsol's edges. 1/ε∞ − 1/ε₀, together with the polar phonons' energy, sets how strongly those of long wavelength scatter. At shorter wavelengths the scattering keeps more of PBEsol's own screening.", "The Seebeck coefficient and the power factor are from a model with these carriers alone, in which the conductivity is a power of the energy, fitted to the Boltzmann equation's solution. The power factor is the highest within the doping that the model covers, at about 5 × 10²⁰ per cm³. The model leaves out scattering by dopants, screening by their carriers, and phonon drag. In our tests on 19 samples of seven crystals, within the doping that it covers, it gave 0.3 to 1.4 times the measured Seebeck coefficients, and typically 0.8 times. It gave 1.2 to 6 times four measured power factors. Whether a crystal with so wide a gap can be doped that far isn't calculated. With a third as many wavevectors the power factor is 9% higher.", "With PBEsol's own bands (conductivity mass 1.7 mₑ) and electronic permittivity (4.1), the mobility would be about the same. With a third as many wavevectors for the carriers, the mobility is 7% higher. That is for the mean. The coarser mesh gives 120 in the basal plane and 21 along c.", "The power factor's model takes all the valleys as one band. Where some lie a little further from the gap, as here, that can leave it too low, by as much as half."]}, "run_times": {"this_property": ["ABINIT, PBEsol search for band valleys with its ground state (4 atoms): 51 s on 32 vCPUs (AMD EPYC).", "ABINIT, PBEsol DFPT electron–phonon coupling with its ground state and iterative Boltzmann mobilities (4 atoms, 108-point q-mesh, k-meshes up to 52×52×10 near the band edge): 18 min on 60 vCPUs (AMD EPYC)."]}}